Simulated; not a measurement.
{"formula": "CuRe2(NH3)4O8", "space_group": "P-1", "property": "refractive index and optical absorption", "method": {"name": "r²SCAN+rVV10 by independent particles, moved to HSE06's gap, without excitons, local fields, phonons or spin–orbit coupling", "program": "dft", "known_error": "We have no test on magnets, and in our tests on 54 other crystals with direct gaps over 1.2 eV, it missed the refractive index measured below the gap by 3% on average."}, "notes": ["In a magnet one shift for all transitions is crude, and those within an ion's own shell, which colour many such crystals, are missing. If p, d or f levels of Re form a band edge, spin–orbit coupling mixes them, which can brighten a weak or forbidden transition, though not one that parity forbids, and can shrink the spread between polarisations.", "The onsets share the error of HSE06's gap. In our tests on nine magnetic oxides of copper, HSE06's gap was always wider than the measured one, by 1.4 eV on average.", "Coordinates of k are in the reciprocal axes of the conventional cell.", "The remaining notes are on the crystal's structure and ground state.", "r²SCAN binds monovalent Cu in oxides too weakly against divalent Cu and the metal, by about 0.1 eV for each Cu atom in our test against measurement. So it makes Cu₂O unstable against CuO and Cu, though the real one is stable.", "Without a U, the gap in r²SCAN+rVV10 of a compound with moments on an open d shell can be several times too narrow.", "r²SCAN+rVV10 can choose the wrong magnetic order, or give one to a crystal that really has none."], "caution": "The crystal's structure or ground state is in some doubt; see the notes after the results.", "values": {"refractive_index_at_long_wavelengths": 1.79, "electronic_permittivity": 3.19, "refractive_index_at_589_nm": 1.82, "refractive_index_at_589_nm_by_polarisation": {"at 27° from b": 1.8, "at 19° from a": 1.82, "at 27° from c": 1.83}, "birefringence_at_long_wavelengths": 0.019, "birefringence_at_589_nm": 0.025, "abbe_number": 33, "onset_of_direct_absorption_at_1_per_μm_eV": 4.02, "onset_above_band_gap_eV": 0.15, "onset_of_direct_absorption_at_10_per_μm_eV": 4.72, "direct_absorption_at_589_nm_per_μm": 0, "efficiency_of_an_ideal_solar_cell_0.5_μm_thick_by_direct_absorption_percent": 0.0}, "structure": {"cell": {"a": 6.448, "b": 6.682, "c": 7.31, "alpha": 67.28, "beta": 80.05, "gamma": 70.64}, "sites": [["Cu", "1a", 0, 0, 0], ["Re", "2i", 0.4091, 0.6477, 0.7178], ["O", "2i", 0.226, 0.8436, 0.542], ["O", "2i", 0.3077, 0.6905, 0.9398], ["O", "2i", 0.3338, 0.3109, 0.3481], ["O", "2i", 0.4185, 0.3774, 0.7353], ["N", "2i", 0.0295, 0.2274, 0.7254], ["N", "2i", 0.2254, 0.0745, 0.1031], ["H", "2i", 0.0022, 0.179, 0.6177], ["H", "2i", 0.0875, 0.6222, 0.2847], ["H", "2i", 0.1699, 0.1336, 0.2172], ["H", "2i", 0.1774, 0.2607, 0.6892], ["H", "2i", 0.2957, 0.1876, 0.9958], ["H", "2i", 0.3469, 0.9269, 0.1599]], "relaxed_in": "r²SCAN+rVV10", "starting_structure": "a calculated one from the Open Quantum Materials Database"}, "ground_state": {"method": "r²SCAN+rVV10", "program": "dft", "energy_above_hull_meV_per_atom": 11, "magnetic_order": "ferromagnetic", "kind_of_order_is_decided_in_this_method": false}, "notes_on_the_results": {"notes": ["Every transition is moved up by 1.57 eV, which makes the least direct gap 3.96 eV, as in HSE06. The band gap in HSE06 is 3.87 eV, and without a phonon or the flip of a spin nothing is absorbed between the two.", "The transition across r²SCAN+rVV10's least direct gap, at the zone-boundary point k = (0, 0.5, 0.5), is forbidden or nearly so: its Kane energy 2|p|²/m is under 0.01 eV. The first transition at that point whose mean Kane energy is 1 eV or more lies 2.56 eV higher.", "Some polarisation reaches 1 per μm at 4.00 eV, and each has done so by 4.66 eV. But they don't all reach it at once until 5.70 eV.", "Up to 11 eV, the mean ε₂, smoothed by 0.1 eV, has 6 peaks, of which the lowest in energy and the most prominent are 0.26 at 4.2 eV, 7.6 at 6.8 eV, 3.0 at 9.3 eV and 4.4 at 10.8 eV.", "The remaining notes are on the crystal's structure and ground state.", "The magnetic order is undecided, since the lowest states are too close to rank with confidence.", "The gap depends on the order: in r²SCAN+rVV10 and on the same k-points, another state, with opposed spins and no net moment, has a gap that is 0.12 eV wider."]}, "run_times": {"this_property": ["HSE06 single point with band energies (27 atoms, 36 k-points, bands at 9 k-points, spin-polarised): 41 s on 16 vCPUs (AMD EPYC).", "r²SCAN+rVV10 single point with independent-particle optics (27 atoms, 180 k-points, 142 bands, k·p interpolation between the k-points, spin-polarised): 80 s on 16 vCPUs (AMD EPYC).", "r²SCAN+rVV10 single point with independent-particle optics (27 atoms, 180 k-points, 1 k-point for the optics, 46 empty bands, spin-polarised): 75 s on 16 vCPUs (AMD EPYC).", "Together these used 52 vCPU-minutes."]}}